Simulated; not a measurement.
{"material": "amorphous Sc₀.₉Al₀.₁O₁.₅ on Ge", "family": "amorphous insulators on silicon, germanium and other cubic channels", "design": {"channel": "Ge", "host": "Sc", "guest": "Al", "share": 0.1, "nitrogen": 0}, "what": "one cell of amorphous Sc₀.₉Al₀.₁O₁.₅", "formula": "Al4Sc38O63", "method": "Quenched from the melt with the learned potential PET-MAD, which also gave the vibrations, and relaxed with its cell in r²SCAN (our DFT code). The gap with vibrations is from one snapshot, so its difference from the gap at rest is noisy. A gap is at Γ. It passes over one filled level for every 20 anions, and up to as many empty ones that are spread over fewer than ten atoms. Our DFT code is version 0.2.0, and VASP is version 6.6.1, in our patched build r10. PET-MAD gives forces in two ways, as the gradient of its energy and by a quicker direct prediction, which needn't agree with it. This cell was quenched with the gradient, and the glasses in the method's own check against measurements with the direct forces. The optical permittivity is from r²SCAN in VASP.", "check_against_measurements": {"summary": "This method failed its check, against internal photoemission from one group on 12 channels and photoemission from seven groups on silicon. Between channels, a change in the insulator's conduction edge over the channel's valence edge was 0.68 eV off (root mean square), where 0.5 was allowed and predicting no change gives 0.70. A change of insulator was 0.69 eV off for electrons, against 0.64, and 0.87 for holes, against 0.92. Without silica, both were about twice as far off as predicting no change. Against internal photoemission, the conduction edges of insulators other than silica lay 0.5 eV too low on silicon, on average, and 0.5 eV too high on germanium. Barriers for holes were 0.7 eV too high on average, and Al₂O₃'s and HfO₂'s on silicon 0.9 to 2.3 eV too high. Nine of the alloy channels weren't compared, SiGe among them. The channel's gap, which the barrier for electrons subtracts, is unchecked, as are the density, the permittivity and the bonds.", "properties": {}}, "caveats": ["By our own rule, a cell is partly crystallised if its cations' strongest Bragg peak is over half a perfect crystal's. Glassy ones have 0.15 to 0.4 of it, and some lie between.", "The hybrid's gaps of these glasses can miss those of real films by about 2 eV either way. Silica's is 9.9 eV against a measured 8.9 (Afanas'ev and Stesmans, 2000)."], "quench_ps": 14.1, "partly_crystallised": false, "density_g_cm3": 3.6, "optical_permittivity_zz": 3.974, "gap_ev": {"r2scan": 4.47, "hse06": 5.663, "dielectric_dependent_pbe0": 6.438, "dielectric_dependent_pbe0_with_vibrations": 5.844}, "cations": {"Al": {"anions_around": 4.0, "median_bond_angstrom": 1.771}, "Sc": {"anions_around": 5.763, "median_bond_angstrom": 2.101}}, "largest_force_left_ev_angstrom": 0.041, "structure_from_learned_potential": {"lattice_angstrom": [[10.948, 0.0, 0.0], [0.0, 10.948, 0.0], [0.0, 0.0, 10.948]], "sites_fractional": [["O", 0.5766, 0.1947, 0.7388], ["Sc", 0.7144, 0.0311, 0.3348], ["O", 0.7866, 0.8816, 0.2574], ["O", 0.6732, 0.394, 0.3116], ["O", 0.9176, 0.3855, 0.3783], ["O", 0.5874, 0.3288, 0.0716], ["Sc", 0.4719, 0.006, 0.4693], ["Sc", 0.3145, 0.4672, 0.5187], ["Sc", 0.4188, 0.5631, 0.769], ["Sc", 0.9019, 0.7455, 0.2982], ["Sc", 0.0467, 0.2828, 0.6095], ["Sc", 0.6264, 0.5538, 0.4127], ["Sc", 0.761, 0.3021, 0.4553], ["O", 0.1143, 0.3588, 0.7874], ["O", 0.3901, 0.1609, 0.2083], ["O", 0.6874, 0.1217, 0.9397], ["Sc", 0.2197, 0.8818, 0.266], ["O", 0.5814, 0.6572, 0.723], ["O", 0.0702, 0.7937, 0.9558], ["Sc", 0.0668, 0.1895, 0.8763], ["O", 0.8347, 0.8827, 0.9472], ["O", 0.9997, 0.572, 0.9341], ["Sc", 0.5096, 0.0261, 0.1252], ["Al", 0.2305, 0.4136, 0.2108], ["O", 0.2571, 0.7169, 0.1561], ["O", 0.8221, 0.0494, 0.747], ["O", 0.2945, 0.7658, 0.4001], ["O", 0.8167, 0.7547, 0.6755], ["O", 0.3926, 0.4235, 0.1979], ["Sc", 0.0921, 0.6529, 0.0869], ["Sc", 0.7694, 0.2146, 0.0735], ["Sc", 0.3555, 0.6265, 0.2946], ["O", 0.573, 0.8546, 0.0625], ["Sc", 0.4417, 0.9907, 0.7841], ["O", 0.8511, 0.1378, 0.3951], ["O", 0.1826, 0.4906, 0.0818], ["O", 0.1197, 0.4544, 0.5631], ["O", 0.2043, 0.2497, 0.9861], ["Sc", 0.3987, 0.7776, 0.0491], ["O", 0.4152, 0.4103, 0.9143], ["Sc", 0.5266, 0.2551, 0.9079], ["O", 0.5842, 0.1848, 0.4449], ["Sc", 0.4738, 0.2503, 0.595], ["Sc", 0.4997, 0.4905, 0.0645], ["O", 0.3403, 0.9367, 0.1325], ["Sc", 0.2503, 0.0973, 0.0703], ["O", 0.3249, 0.6333, 0.6211], ["Al", 0.9575, 0.7748, 0.5946], ["O", 0.3582, 0.8511, 0.8774], ["O", 0.6942, 0.3946, 0.8296], ["Al", 0.331, 0.7794, 0.5579], ["O", 0.2377, 0.5934, 0.8394], ["O", 0.7482, 0.6338, 0.2595], ["Sc", 0.0783, 0.533, 0.7346], ["O", 0.9996, 0.9251, 0.5507], ["O", 0.103, 0.172, 0.4672], ["O", 0.543, 0.9446, 0.3053], ["O", 0.4518, 0.5399, 0.4233], ["O", 0.6454, 0.1396, 0.1983], ["O", 0.0463, 0.7192, 0.7177], ["Sc", 0.1987, 0.78, 0.817], ["O", 0.4091, 0.4076, 0.6648], ["O", 0.3805, 0.093, 0.6307], ["O", 0.9024, 0.494, 0.7266], ["O", 0.7067, 0.9696, 0.5185], ["O", 0.6141, 0.9062, 0.7993], ["Sc", 0.8314, 0.4741, 0.2343], ["Sc", 0.5232, 0.2809, 0.2618], ["Sc", 0.1725, 0.0241, 0.579], ["Sc", 0.6481, 0.8112, 0.6036], ["O", 0.145, 0.2878, 0.2491], ["O", 0.9669, 0.6827, 0.4625], ["Sc", 0.8655, 0.0492, 0.5722], ["Sc", 0.2591, 0.1744, 0.3494], ["O", 0.2924, 0.0038, 0.4195], ["Sc", 0.8643, 0.4482, 0.9166], ["O", 0.1054, 0.0349, 0.97], ["Sc", 0.623, 0.7409, 0.8963], ["O", 0.8399, 0.3848, 0.0871], ["O", 0.8617, 0.2446, 0.6092], ["O", 0.1409, 0.0522, 0.2287], ["Sc", 0.9141, 0.7283, 0.8612], ["Sc", 0.7631, 0.2283, 0.7695], ["O", 0.6369, 0.7318, 0.4413], ["Sc", 0.6274, 0.7822, 0.2468], ["O", 0.6911, 0.4499, 0.5507], ["O", 0.4676, 0.8655, 0.5851], ["O", 0.8969, 0.2588, 0.8964], ["O", 0.3595, 0.295, 0.4426], ["O", 0.5005, 0.6547, 0.1863], ["O", 0.2141, 0.5109, 0.3421], ["Sc", 0.0026, 0.1737, 0.2855], ["O", 0.2345, 0.8695, 0.6546], ["O", 0.9065, 0.11, 0.1393], ["O", 0.0392, 0.8237, 0.2005], ["Sc", 0.0421, 0.5212, 0.4067], ["Sc", 0.2311, 0.4161, 0.9252], ["Al", 0.7398, 0.986, 0.8662], ["O", 0.4817, 0.6378, 0.9452], ["O", 0.9851, 0.5857, 0.2321], ["O", 0.0906, 0.1302, 0.7031], ["Sc", 0.9822, 0.9453, 0.0653], ["O", 0.4293, 0.0972, 0.9479], ["O", 0.762, 0.6254, 0.9029], ["Sc", 0.7258, 0.5351, 0.7106]]}, "structure_after_r2scan": {"lattice_angstrom": [[10.903, 0.103, 0.132], [0.103, 11.032, -0.219], [0.132, -0.219, 10.837]], "sites_fractional": [["O", 0.5717, 0.2134, 0.7407], ["Sc", 0.7158, 0.031, 0.3285], ["O", 0.7891, 0.8777, 0.2502], ["O", 0.6723, 0.3913, 0.3078], ["O", 0.9193, 0.3759, 0.3709], ["O", 0.5843, 0.3177, 0.0712], ["Sc", 0.4729, 0.0055, 0.4714], ["Sc", 0.3114, 0.469, 0.5184], ["Sc", 0.4205, 0.5658, 0.7726], ["Sc", 0.9033, 0.7427, 0.3009], ["Sc", 0.0373, 0.2892, 0.6186], ["Sc", 0.624, 0.5571, 0.4096], ["Sc", 0.7579, 0.3031, 0.4534], ["O", 0.1091, 0.3609, 0.7953], ["O", 0.3885, 0.1589, 0.2048], ["O", 0.6808, 0.1239, 0.9346], ["Sc", 0.2162, 0.8825, 0.269], ["O", 0.5818, 0.6601, 0.7172], ["O", 0.073, 0.7953, 0.9604], ["Sc", 0.0659, 0.1886, 0.8815], ["O", 0.8387, 0.8954, 0.9445], ["O", 0.9983, 0.5779, 0.9325], ["Sc", 0.5082, 0.0174, 0.1275], ["Al", 0.2339, 0.4125, 0.2118], ["O", 0.2576, 0.7133, 0.1601], ["O", 0.8182, 0.0504, 0.7394], ["O", 0.2917, 0.7705, 0.408], ["O", 0.8209, 0.7609, 0.6766], ["O", 0.3953, 0.4248, 0.1996], ["Sc", 0.0944, 0.6508, 0.0856], ["Sc", 0.7653, 0.2189, 0.069], ["Sc", 0.3534, 0.6273, 0.2982], ["O", 0.5735, 0.8467, 0.0622], ["Sc", 0.4265, 0.9683, 0.7743], ["O", 0.8501, 0.1357, 0.3927], ["O", 0.1815, 0.4854, 0.0851], ["O", 0.1209, 0.4508, 0.5635], ["O", 0.2129, 0.2443, 0.9826], ["Sc", 0.4005, 0.7672, 0.0534], ["O", 0.4194, 0.4039, 0.9165], ["Sc", 0.5103, 0.2355, 0.9156], ["O", 0.5847, 0.1857, 0.4463], ["Sc", 0.4679, 0.252, 0.5975], ["Sc", 0.5071, 0.4839, 0.0632], ["O", 0.3389, 0.9307, 0.1345], ["Sc", 0.2513, 0.0919, 0.067], ["O", 0.3133, 0.6436, 0.6353], ["Al", 0.9634, 0.7766, 0.5961], ["O", 0.3695, 0.8278, 0.8763], ["O", 0.7072, 0.4077, 0.8217], ["Al", 0.3316, 0.7817, 0.5649], ["O", 0.2388, 0.5907, 0.8535], ["O", 0.7502, 0.6313, 0.2599], ["Sc", 0.0857, 0.5353, 0.7387], ["O", 0.0067, 0.9225, 0.5487], ["O", 0.0987, 0.1743, 0.47], ["O", 0.544, 0.9443, 0.3036], ["O", 0.4485, 0.5485, 0.4302], ["O", 0.643, 0.134, 0.1946], ["O", 0.0523, 0.7212, 0.7168], ["Sc", 0.2028, 0.7747, 0.8191], ["O", 0.3992, 0.4128, 0.6658], ["O", 0.3802, 0.0961, 0.6306], ["O", 0.9134, 0.4921, 0.7157], ["O", 0.7085, 0.9692, 0.513], ["O", 0.6122, 0.9077, 0.7959], ["Sc", 0.8339, 0.4722, 0.2336], ["Sc", 0.5203, 0.2786, 0.2634], ["Sc", 0.1721, 0.0277, 0.5793], ["Sc", 0.6532, 0.8156, 0.6032], ["O", 0.1492, 0.2898, 0.2519], ["O", 0.9659, 0.6793, 0.464], ["Sc", 0.8674, 0.0504, 0.565], ["Sc", 0.257, 0.1751, 0.3506], ["O", 0.2929, 0.0069, 0.4185], ["Sc", 0.868, 0.4497, 0.9093], ["O", 0.1062, 0.034, 0.9683], ["Sc", 0.619, 0.7431, 0.8907], ["O", 0.8251, 0.3938, 0.0783], ["O", 0.8545, 0.2458, 0.608], ["O", 0.1371, 0.0521, 0.2286], ["Sc", 0.9159, 0.7361, 0.8633], ["Sc", 0.7557, 0.2306, 0.7699], ["O", 0.6357, 0.7354, 0.4388], ["Sc", 0.6301, 0.7791, 0.2448], ["O", 0.6974, 0.4602, 0.5431], ["O", 0.468, 0.8681, 0.5897], ["O", 0.8928, 0.2571, 0.8953], ["O", 0.3616, 0.2979, 0.4381], ["O", 0.5022, 0.6518, 0.1899], ["O", 0.2139, 0.5134, 0.3457], ["Sc", 0.0012, 0.1821, 0.2881], ["O", 0.2457, 0.8858, 0.6719], ["O", 0.9061, 0.1194, 0.1382], ["O", 0.0392, 0.8224, 0.2042], ["Sc", 0.0399, 0.5152, 0.4082], ["Sc", 0.2354, 0.4106, 0.9251], ["Al", 0.7389, 0.9876, 0.8599], ["O", 0.4908, 0.6274, 0.9465], ["O", 0.9874, 0.5821, 0.2334], ["O", 0.0848, 0.1355, 0.704], ["Sc", 0.9837, 0.948, 0.0707], ["O", 0.4212, 0.0778, 0.9451], ["O", 0.7653, 0.6356, 0.8949], ["Sc", 0.7357, 0.5421, 0.7061]]}, "run_times": ["r²SCAN and HSE06 on the channel's crystal in our DFT code (8 atoms): 44 s on 16 vCPUs (Intel Xeon).", "melt and quench of the insulator on the channel with PET-MAD, 10 runs (234 atoms): 548 to 1,696 s each on 16 vCPUs (AMD EPYC, Intel Xeon).", "r²SCAN relaxation of the stack in our DFT code, 10 runs (234 atoms): 271 to 875 s each on 16 vCPUs (AMD EPYC, Intel Xeon).", "melt, quench and vibrations of the glass with PET-MAD, on its energy's gradient, 6 runs (105 atoms): 2,249 to 2,988 s each on 4 vCPUs (Intel Xeon).", "r²SCAN relaxation of the glass in our DFT code, 6 runs (105 atoms): 82 to 464 s each on 16 vCPUs (AMD EPYC, Intel Xeon).", "levels of the glass in our DFT code, once with HSE06 and twice with dielectric-dependent PBE0, 6 runs (105 atoms): 220 to 344 s each on 16 vCPUs (AMD EPYC)."]}